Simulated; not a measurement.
{"formula": "Ca3AtCl5", "space_group": "Cmmm", "property": "electric field gradients and quadrupole couplings", "method": {"name": "r²SCAN+rVV10", "program": "dft", "known_error": "In our tests on 74 crystals, 83 quadrupole couplings of various elements lay typically 10% from the measured ones, and within 25% four times in five, though small ones can be far off."}, "notes": ["The gradients are for atoms at rest. Vzz is the tensor's principal value of largest size. A coupling is the size of eQVzz/h, for the isotope's tabulated quadrupole moment Q (Stone, IAEA, INDC(NDS)-0833, 2021). A site's number counts its element's sites in the structure's order.", "Spin–orbit coupling is left out, which can move the gradients at and beside At. In our tests it moved some heavy elements' by next to nothing, and Bi's in Bi₂Se₃ by over half.", "We haven't compared a gradient at At with measurement, so the known error doesn't cover it.", "The remaining notes are on the crystal's structure and ground state.", "Nearly all the compounds of At from which the hull is built are copies of like elements' compounds, so a missing competing phase is likelier than usual.", "Spin–orbit coupling, left out unless a result names it, is strong in At. In our r²SCAN tests it raised four astatides' formation energies by 0.2 eV per At atom, lowered KAtF₄'s by as much, and narrowed the astatides' gaps by up to 0.9 eV.", "The gap of a halide in r²SCAN+rVV10 is typically 25 to 35% too narrow, by our tests.", "With spin–orbit coupling a gap in r²SCAN+rVV10 is usually too narrow, so it needn't be nearer the real one than the gap without."], "structure": {"cell": {"a": 8.872, "b": 28.938, "c": 4.259}, "sites": [["Ca", "2a", 0, 0, 0], ["Ca", "2c", 0.5, 0, 0.5], ["Ca", "4i", 0, 0.3398, 0], ["Ca", "4j", 0, 0.1865, 0.5], ["At", "4i", 0, 0.1064, 0], ["Cl", "4h", 0.1965, 0, 0.5], ["Cl", "4i", 0, 0.2434, 0], ["Cl", "4i", 0, 0.4365, 0], ["Cl", "8q", 0.1934, 0.3281, 0.5]], "relaxed_in": "r²SCAN+rVV10", "starting_structure": "a guess, made by putting other elements into another crystal's structure, with its cell estimated from like compounds, by learned potentials and a fit to DFT's volumes"}, "values": {"sites": {"Ca1": {"Vzz_1e21_V_per_m2": -1.25, "asymmetry": 0.24, "isotope": "43Ca", "quadrupole_coupling_size_MHz": 1.23, "highest_NQR_line_MHz": 0.263}, "Ca2": {"Vzz_1e21_V_per_m2": -1.57, "asymmetry": 0.72, "isotope": "43Ca", "quadrupole_coupling_size_MHz": 1.55, "highest_NQR_line_MHz": 0.315}, "Ca3": {"Vzz_1e21_V_per_m2": -1.26, "asymmetry": 0.41, "isotope": "43Ca", "quadrupole_coupling_size_MHz": 1.24, "highest_NQR_line_MHz": 0.261}, "Ca4": {"Vzz_1e21_V_per_m2": -0.54, "asymmetry": 0.33, "isotope": "43Ca", "quadrupole_coupling_size_MHz": 0.531, "highest_NQR_line_MHz": 0.113}, "At": {"Vzz_1e21_V_per_m2": 34.6, "asymmetry": 0.64}, "Cl1": {"Vzz_1e21_V_per_m2": -4.85, "asymmetry": 0.17, "Vzz_axis": "along b", "isotope": "35Cl", "quadrupole_coupling_size_MHz": 9.58, "highest_NQR_line_MHz": 4.81}, "Cl2": {"Vzz_1e21_V_per_m2": -4.15, "asymmetry": 0.48, "Vzz_axis": "along a", "isotope": "35Cl", "quadrupole_coupling_size_MHz": 8.19, "highest_NQR_line_MHz": 4.25}, "Cl3": {"Vzz_1e21_V_per_m2": -5.41, "asymmetry": 0.44, "Vzz_axis": "along a", "isotope": "35Cl", "quadrupole_coupling_size_MHz": 10.7, "highest_NQR_line_MHz": 5.51}, "Cl4": {"Vzz_1e21_V_per_m2": -4.97, "asymmetry": 0.27, "Vzz_axis": "at 80° to its shortest bond (to Ca)", "isotope": "35Cl", "quadrupole_coupling_size_MHz": 9.82, "highest_NQR_line_MHz": 4.97}}}, "ground_state": {"method": "r²SCAN+rVV10", "program": "dft", "energy_above_hull_meV_per_atom": 50, "magnetic_order": "none"}, "notes_on_the_results": {"notes": ["By Löwdin's projections, Cl1's p orbital along the axis of Vzz holds 1.90 electrons, and the two across it 1.83 each on average; Cl3's p orbital along the axis of Vzz holds 1.91 electrons, and the two across it 1.83 each on average; Cl4's p orbital along the axis of Vzz holds 1.90 electrons, and the two across it 1.83 each on average. These counts move charge from anions to cations, so they compare only between sites with like neighbours, and to about 0.03 electron. In our tests an imbalance of under 0.2 electron followed the gradient poorly."]}, "run_times": {"this_property": ["r²SCAN+rVV10 single point with electric field gradients (18 atoms, 72 k-points): 16 s on 16 vCPUs (Intel Xeon).", "r²SCAN+rVV10 single point (18 atoms, 72 k-points): 27 s on 16 vCPUs (Intel Xeon).", "Together these used 11 vCPU-minutes."]}}